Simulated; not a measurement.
{"formula": "ThNiSn", "space_group": "F-43m", "property": "Seebeck coefficient against doping and temperature", "of": {"carriers": "electrons"}, "method": {"name": "Boltzmann equation at a constant relaxation time, on HSE06's bands with spin–orbit coupling, as our own script fitted them to its levels and r²SCAN's", "program": "The DFT code and BoltzTraP2 26.3.1", "known_error": "In our tests on five undoped semimetals at 300 K, it had the wrong sign in two, and missed the measured coefficients by 8 to 79 μV/K, while it gave another, Fe₂VAl, a false gap of about 1 eV. In later tests with the DFT code on ScAs and WSi₂, whose bands overlap by over 1 eV, it had the right signs, and missed their small coefficients by up to 7 μV/K. In our tests on 16 doped crystals with gaps under 1 eV in r²SCAN, it missed 66 measured coefficients by 20 μV/K in the median, and nine in ten by under 70."}, "notes": ["BoltzTraP2 interpolated the bands from 214 k-points that symmetry leaves distinct, and misses further points near the edges by about 1 meV.", "In an intermetallic compound of a transition metal, HSE06 can make the gap far too wide.", "Each mass is that of one parabolic band with as many electrons and the same conductivity or Seebeck coefficient. Those are of the electrons alone, and count the undoped crystal's own among them.", "While one sign of carrier conducts, the coefficient depends on how the relaxation time changes with energy, and not on its length. The second set of values has scattering in proportion to the density of states, which in doped crystals missed measurements by more, nearly always falling short, and sometimes had the wrong sign.", "The highest power factor is sought among the dopings of 10¹⁷ to 10²¹ per cm³ that give the coefficient the carriers' own sign, and leave the Fermi level within 0.5 eV of the gap.", "Doping only moves the Fermi level in the static crystal's bands, which is crude at 10²¹ per cm³. Phonon drag and polarons are left out, and whether the crystal can be so doped or so heated isn't calculated.", "The remaining notes are on the crystal's structure and ground state.", "The ground state's two gaps alone don't show whether spin–orbit coupling has inverted the bands.", "In an intermetallic compound, boride, carbide or silicide of a transition metal, the gap in r²SCAN can be too wide as well as too narrow.", "With spin–orbit coupling a gap in r²SCAN is usually too narrow, unless the bands are inverted, so it needn't be nearer the real one than the gap without."], "caution": "Some of these results are doubtful; see the notes after them.", "values": {"net_doping_per_cm3": [1e+18, 1e+19, 1e+20, 1e+21], "seebeck_coefficient_microvolt_per_K": {"300 K": [-368, -331, -155, -40], "600 K": [-37, -164, -226, -78], "900 K": [-32, -62, -207, -112]}, "seebeck_coefficient_with_scattering_by_density_of_states_microvolt_per_K": {"300 K": [-81, -261, -104, -22], "600 K": [126, 48, -158, -48], "900 K": [69, 55, -84, -74]}, "conductivity_over_relaxation_time_1e18_per_ohm_m_s": {"300 K": [0.13, 0.98, 9.0, 64], "600 K": [1.6, 1.8, 8.0, 62], "900 K": [5.3, 5.4, 8.8, 60]}, "undoped_seebeck_coefficient_microvolt_per_K": {"300 K": -6, "600 K": -21, "900 K": -28}, "undoped_seebeck_coefficient_with_scattering_by_density_of_states_microvolt_per_K": {"300 K": 254, "600 K": 132, "900 K": 70}, "undoped_conductivity_over_relaxation_time_1e18_per_ohm_m_s": {"300 K": 0.091, "600 K": 1.6, "900 K": 5.3}, "undoped_carriers_of_each_sign_per_cm3": {"300 K": 4.1e+17, "600 K": 9e+18, "900 K": 3.6e+19}, "fermi_level_above_the_conduction_band_bottom_eV": {"300 K": [-0.09, -0.03, 0.04, 0.23], "600 K": [-0.13, -0.11, 0.0, 0.22], "900 K": [-0.14, -0.13, -0.05, 0.2]}, "conductivity_mass_in_electron_masses": {"300 K": [0.29, 0.29, 0.31, 0.44], "600 K": [0.34, 0.34, 0.36, 0.45], "900 K": [0.39, 0.39, 0.4, 0.47]}, "seebeck_mass_in_electron_masses": {"300 K": [1.3, 1.3, 1.4, 1.3], "600 K": [1.4, 1.4, 1.4, 1.4], "900 K": [1.4, 1.4, 1.4, 1.4]}, "highest_power_factor_over_relaxation_time_1e10_W_per_m_K2_s": {"300 K": 22, "600 K": 50, "900 K": 79}, "doping_at_that_power_factor_per_cm3": {"300 K": 1e+20, "600 K": 3e+20, "900 K": 6e+20}, "seebeck_coefficient_at_that_power_factor_microvolt_per_K": {"300 K": -142, "600 K": -152, "900 K": -143}, "gap_of_these_bands_eV": 0.2}, "structure": {"cell": {"a": 6.561}, "sites": [["Th", "4a", 0, 0, 0], ["Ni", "4c", 0.25, 0.25, 0.25], ["Sn", "4b", 0.5, 0.5, 0.5]], "relaxed_in": "r²SCAN", "starting_structure": "a measured one from the Crystallography Open Database"}, "ground_state": {"method": "r²SCAN", "program": "dft", "energy_above_hull_meV_per_atom": 0, "magnetic_order": "none"}, "notes_on_the_results": {"notes": ["The bands are r²SCAN's, corrected by a fit to HSE06's own levels at 57 k-points. Near the edges the fit misses a point that is left out of it by about 2 meV, on average.", "The bands have a gap of 0.20 eV, against a gap of 0.15 eV in r²SCAN with spin–orbit coupling. HSE06 places f bands only roughly, so these results would be unreliable if the narrow f bands of Th lay near a band edge, which this calculation doesn't tell.", "Within 0.3 eV of their bottom, the conduction bands have minima at a point near k = (0.7, 0, 0) (6 valleys). Here k is in the reciprocal axes of the conventional cell. Valleys with a barrier of under 15 meV between them count as one.", "The undoped crystal's own electrons and holes change the coefficient by 10 μV/K or more up to 10¹⁸ per cm³ at 300 K, up to 10¹⁹ at 600 K and up to 10²⁰ at 900 K, and the second set's often at heavier doping and lower temperature too. Those values hang on the gap, and on giving electrons and holes the same relaxation time.", "The undoped values hang on the gap, and the coefficient above all on the assumption that electrons and holes have the same relaxation time. At 300, 600 and 900 K the two sets disagree even in its sign, so the bands alone don't settle it.", "The remaining notes are on the crystal's structure and ground state.", "Learned potentials relaxed some other structures of this formula and put them higher, and DFT didn't calculate them, so one may still be lower."]}, "run_times": {"this_property": ["r²SCAN+SOC single point with band energies, 8 runs (3 atoms, 7×7×7 k-mesh): from 5 s (bands at 2 k-points) to 35 s (bands at 88 k-points) on 4 vCPUs, summing to 1.8 min.", "Gaussian-process model of a hybrid's correction to the bands, 3 runs: 1 to 2 s each on 4 vCPUs (Intel Xeon), summing to 4 s.", "HSE06+SOC single point with band energies, 2 runs (3 atoms, 5×5×5 k-mesh, light settings): 59 s (bands at 20 k-points) and 64 s (bands at 27 k-points) on 16 vCPUs.", "BoltzTraP2, band interpolation and Boltzmann transport (3 atoms, 10 bands, 214 irreducible k-points): 17 s on 4 vCPUs (Intel Xeon).", "BoltzTraP2, band interpolation and search for valleys (3 atoms, 10 bands, 214 irreducible k-points): 18 s on 4 vCPUs (Intel Xeon).", "Together these used 42 vCPU-minutes."]}}